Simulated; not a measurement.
{"formula": "ScHf2Ir9", "space_group": "P4/mmm", "property": "electric field gradients and quadrupole couplings", "method": {"name": "r²SCAN", "program": "dft", "known_error": "These runs use's own PAW data, which differ from the ground state's."}, "notes": ["The gradients are for atoms at rest. Vzz is the tensor's principal value of largest size. A coupling is the size of eQVzz/h, for the isotope's tabulated quadrupole moment Q (Stone, IAEA, INDC(NDS)-0833, 2021). A site's number counts its element's sites in the structure's order.", "Spin–orbit coupling is left out, which can move the gradients at and beside Hf and Ir. In our tests it moved some heavy elements' by next to nothing, and Bi's in Bi₂Se₃ by over half."], "caution": "Some of these results are doubtful; see the notes after them.", "values": {"sites": {"Sc": {"Vzz_1e21_V_per_m2": 0.15, "asymmetry": 0.0, "isotope": "45Sc", "quadrupole_coupling_size_MHz": 0.821, "highest_NQR_line_MHz": 0.176}, "Hf": {"Vzz_1e21_V_per_m2": -0.6, "asymmetry": 0.0, "isotope": "177Hf", "quadrupole_coupling_size_MHz": 49.2, "highest_NQR_line_MHz": 10.5}, "Ir1": {"Vzz_1e21_V_per_m2": -5.78, "asymmetry": 0.0, "Vzz_axis": "along c", "isotope": "191Ir", "quadrupole_coupling_size_MHz": 114, "highest_NQR_line_MHz": 57.0}, "Ir2": {"Vzz_1e21_V_per_m2": -2.92, "asymmetry": 0.27, "Vzz_axis": "at right angles to c", "isotope": "191Ir", "quadrupole_coupling_size_MHz": 57.6, "highest_NQR_line_MHz": 29.2}, "Ir3": {"Vzz_1e21_V_per_m2": -3.39, "asymmetry": 0.0, "Vzz_axis": "along c", "isotope": "191Ir", "quadrupole_coupling_size_MHz": 67.0, "highest_NQR_line_MHz": 33.5}, "Ir4": {"Vzz_1e21_V_per_m2": -4.83, "asymmetry": 0.14, "Vzz_axis": "at right angles to c", "isotope": "191Ir", "quadrupole_coupling_size_MHz": 95.2, "highest_NQR_line_MHz": 47.8}}}, "structure": {"cell": {"a": 3.936, "c": 11.794}, "sites": [["Sc", "1a", 0, 0, 0], ["Hf", "2g", 0, 0, 0.3321], ["Ir", "1c", 0.5, 0.5, 0], ["Ir", "2e", 0, 0.5, 0.5], ["Ir", "2h", 0.5, 0.5, 0.3332], ["Ir", "4i", 0, 0.5, 0.1663]], "relaxed_in": "r²SCAN", "starting_structure": "a guess, made by putting other elements into another crystal's structure, and relaxing or resizing it with learned potentials"}, "ground_state": {"method": "r²SCAN", "program": "dft", "energy_above_hull_meV_per_atom": 9, "magnetic_order": "none"}, "notes_on_the_results": {"notes": ["At Ir1, a coarser mesh of k-points changes the gradient by 6%.", "At Ir2, a coarser mesh of k-points changes the gradient by 20%.", "At Ir4, a coarser mesh of k-points changes the gradient by 13%.", "By Löwdin's projections in the DFT code, Ir1's d orbitals hold 7.95 electrons, and dxy + dx²−y² − (dxz + dyz)/2 − dz² is +0.15, with z along the axis of Vzz; Ir3's d orbitals hold 7.92 electrons, and dxy + dx²−y² − (dxz + dyz)/2 − dz² is +0.09, with z along the axis of Vzz; Ir4's d orbitals hold 7.94 electrons, and dxy + dx²−y² − (dxz + dyz)/2 − dz² is +0.12, with z along the axis of Vzz. These counts move charge from anions to cations, so they compare only between sites with like neighbours, and to about 0.03 electron. A positive imbalance makes Vzz more positive, but uneven p orbitals, which aren't counted, often outweigh it.", "The gradient at Ir1, Ir2, Ir3 and Ir4 is less sure than the known error says.", "At Sc and Hf, a coarser mesh of k-points may change the gradient by up to a quarter, or by 0.04 × 10²¹ V/m² where it is small."]}, "run_times": {"this_property": ["r²SCAN single point with electric field gradients (12 atoms, 1,014 k-points): 2.2 min on 4 vCPUs (Intel Xeon).", "r²SCAN single point with electric field gradients on a coarser k-mesh as a check (12 atoms, 486 k-points): 23 s on 4 vCPUs (Intel Xeon).", "r²SCAN single point (12 atoms, 486 k-points): 42 s on 4 vCPUs (AMD EPYC).", "Together these used 13 vCPU-minutes."]}}